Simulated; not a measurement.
{"formula": "ScRhPtIn", "space_group": "I-4m2", "property": "optical response and colour of a metal", "method": {"name": "r²SCAN", "program": "dft", "known_error": "In our tests on 21 metals, its reflectance near 633 nm missed the measured one by 4 percentage points in the median, but by 19 to 28 in copper, TiN and AuAl₂, and in an earlier test by 38 in VN."}, "notes": ["The spectrum is that of independent particles, without local fields or spin–orbit coupling. The free electrons' damping isn't calculated, but taken as 0.1 eV. The transitions between bands are smeared by 0.1 eV, and their lifetimes, which would smooth peaks and dips, are left out.", "A reflectance is a flat surface's at normal incidence, and the colour is that of its mirror reflection in daylight. They and ε are means over polarisations. The film is free-standing and has that mean ε, and the sunlight is AM1.5G. The sphere is far smaller than the wavelength, and a value for a range is a mean over photon energy. The dip is the lowest clear local minimum from 390 to 750 nm, and its place is only rough.", "The lowest plasmon is taken as the first energy at which ε₁ rises through zero with an ε₂ under 2, or under 5 if that zero is sharp. The strongest peak of energy loss can lie far higher. Over 8 eV ε₁ often grazes zero, so the plasmon can be many eV wide, and another zero could have counted. Its energy hasn't been tested against measurement."], "structure": {"cell": {"a": 4.307, "c": 7.252}, "sites": [["Sc", "2a", 0, 0, 0], ["Rh", "2c", 0, 0.5, 0.25], ["Pt", "2d", 0, 0.5, 0.75], ["In", "2b", 0, 0, 0.5]], "relaxed_in": "r²SCAN", "starting_structure": "a calculated one from the Alexandria database"}, "values": {"unscreened_plasma_energy_of_free_electrons_eV": 5.06, "least_unscreened_plasma_energy_over_polarisations_eV": 2.72, "polarisation_of_plasmon_and_onset": "along c", "lowest_plasmon_eV": 12.76, "interband_onset_eV": null, "reflectance_percent": {"450 nm": 43, "550 nm": 50, "633 nm": 56, "650 nm": 58}, "permittivity_at_633_nm": {"ε1": -0.3, "ε2": 19}, "dip_in_reflectance": {"wavelength_nm": 410, "reflectance_percent": 41}, "interband_ε2": {"0.5 eV": 26, "0.75 eV": 23, "1 eV": 21, "1.25 eV": 23, "1.5 eV": 22, "2 eV": 18, "3 eV": 12, "5 eV": 11}, "plasmonic_quality_−ε1/ε2_at_633_nm": 0.02, "colour_CIELAB": {"L*": 77, "a*": 2, "b*": 8, "C*": 8}, "sunlight_absorbed_by_an_opaque_piece_percent": 42, "daylight_through_a_10_nm_film_percent": 27, "width_of_hyperbolic_range_eV": 0.0, "absorption_of_a_small_sphere_in_water_um2_per_um3": {"400 to 700 nm": 18, "700 to 1350 nm": 4.3}, "mean_interband_ε2_from_800_to_2500_nm": 23}, "ground_state": {"method": "r²SCAN", "program": "dft", "energy_above_hull_meV_per_atom": 2, "magnetic_order": "none"}, "notes_on_the_results": {"notes": ["The free electrons' plasma energy is 5.06 eV (2.7 across c and 7.9 along c). The plasmon is given for light polarised along c, where the crystal conducts best. That polarisation's ε₁ first rises through zero at 2.64 eV, but with an ε₂ of 8.1 that is too damped to count as a plasmon. The lowest zero that is sharp, or has little loss, is the plasmon at 12.76 eV.", "For light polarised along c, the ε₂ of the transitions between bands is already over 1 at 0.3 eV, the lowest energy that is looked at, so no onset is given. A clear window, in which it stays under 1 just above the plasmon, is looked for only where the plasmon lies under 5 eV.", "At 633 nm, by axis, ε is 2.9 + 23i across c and −6.7 + 9.0i along c. Depending on the polarisation, it reflects 54% across c and 61% along c, a contrast of 6 points by the unrounded values.", "The absorption of a small sphere of it in water has no strong, clear peak between 0.5 and 5 eV, but rises to 50 μm² per μm³ by 5 eV. The sphere's plasmon needs ε₁ near −3.5 and a small ε₂.", "From 0.41 eV to 2.64 eV, ε₁ is negative for one polarisation and positive for another, and that is the widest of several such stretches. But to count as hyperbolic it has to be larger in size than ε₂ in both, and no such range is 0.05 eV wide. Within that stretch it comes nearest at 1.04 eV, where ε is 16 + 27i across c and −39 + 17i along c."]}, "run_times": {"this_property": ["r²SCAN single point with independent-particle optics (4 atoms, 800 k-points, 400-point k-mesh for the optics, 67 bands, k·p interpolation between the k-points): 36 s on 4 vCPUs (AMD EPYC)."]}}